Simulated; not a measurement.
{"formula": "Ba2SrCaSb2O", "space_group": "Immm", "property": "relaxed structure and formation energy", "method": {"name": "r²SCAN+rVV10", "program": "dft", "known_error": "On compounds with a large volume per atom in our tests, it missed measured formation enthalpies by 0.06 eV per atom and volumes by 1.7% on average. Its competing phases and elements may have used one too. Put on one zero, their energies agreed within 0.13 meV per atom in nine of ten, but about one magnetic run in fifty ended in another state."}, "notes": ["A learned potential took the relaxation's first steps, and DFT finished it. No distortion of lower symmetry was looked for, except any that an order of spins or orbitals brings, so the crystal may be unstable against one.", "The values with spin–orbit coupling rest on a further run, with no atom moved. All the others leave it out.", "The hull is built from a list of measured and predicted phases of these elements, in the same method. Most of those were relaxed by a learned potential and then loosely by DFT, which in a few left the potential's cell as it was.", "Our list of phases has no other structure of this formula, so none was compared.", "Without spin–orbit coupling, a narrow gap in r²SCAN+rVV10 of a compound of Sb, Te, Hg or Tl can be too wide as well as too narrow.", "With spin–orbit coupling a gap in r²SCAN+rVV10 is usually too narrow, so it needn't be nearer the real one than the gap without."], "caution": "Some of these results are doubtful; see the notes after them.", "values": {"formation_energy_eV_per_atom": -1.893, "energy_above_hull_meV_per_atom": 9, "cohesive_energy_eV_per_atom": 4.33, "band_gap_eV": 0.64, "gap_is_direct": true, "least_direct_gap_eV": 0.64, "density_g_per_cm3": 5.0, "volume_Å3_per_atom": 31.39, "magnetic_order": "none", "formation_energy_with_spin_orbit_eV_per_atom": -1.894, "band_gap_with_spin_orbit_eV": 0.52, "least_direct_gap_with_spin_orbit_eV": 0.52, "dimensions_of_bonding": 3, "is_polar": false, "nearest_neighbours_Å": {"Ca–O": 2.46, "Sr–O": 2.51, "Ba–O": 2.95, "Sr–Sb": 3.38}, "neighbours": {"Ba": "1 O at 2.95 Å and 5 Sb (4 at 3.57 and 1 at 3.62 Å)", "Sr": "2 O at 2.51 Å (180° apart) and 4 Sb at 3.38 Å", "Ca": "2 O at 2.46 Å (180° apart) and 4 Sb at 3.41 Å", "Sb": "2 Sr at 3.38 Å, 2 Ca at 3.41 Å and 5 Ba (4 at 3.57 and 1 at 3.62 Å)", "O": "2 Ca at 2.46 Å, 2 Sr at 2.51 Å and 2 Ba at 2.95 Å [OCa₂Sr₂Ba₂ octahedron]"}, "shortest_distances_of_other_pairs_Å": {"Sr–Ca": 3.52, "Ba–Ca": 3.85, "Ba–Sr": 3.88}, "lowest_mixture_of_other_formulas": [{"formula": "Ba2Ca2Sb2O", "space_group": "I4/mmm", "share_of_atoms": 0.5, "formation_energy_eV_per_atom": -1.92, "structure_is_from": "OQMD"}, {"formula": "Ba2Sr2Sb2O", "space_group": "I4/mmm", "share_of_atoms": 0.5, "formation_energy_eV_per_atom": -1.883, "structure_is_from": "OQMD"}], "energy_above_that_mixture_meV_per_atom": 9}, "structure": {"cell": {"a": 4.924, "b": 5.021, "c": 17.775}, "sites": [["Ba", "4i", 0, 0, 0.3338], ["Sr", "2b", 0, 0.5, 0.5], ["Ca", "2d", 0.5, 0, 0.5], ["Sb", "4i", 0, 0, 0.1302], ["O", "2c", 0.5, 0.5, 0]], "relaxed_in": "r²SCAN+rVV10", "before_relaxation": {"source": "a calculated one from the Open Quantum Materials Database", "space_group": "Immm", "cell": {"a": 4.958, "b": 5.058, "c": 17.987}, "sites": [["Ba", "4i", 0, 0, 0.333], ["Sr", "2b", 0, 0.5, 0.5], ["Ca", "2d", 0.5, 0, 0.5], ["Sb", "4i", 0, 0, 0.1303], ["O", "2c", 0.5, 0.5, 0]]}}, "notes_on_the_results": {"notes": ["With a gap as narrow as this crystal's, r²SCAN+rVV10 can put the wrong valley lowest, as it does in Ge.", "The formation energy is relative to bcc Ba, fcc Sr (ferromagnetic in r²SCAN+rVV10, unlike the real metal; the moments lower it by about 8 meV per atom), fcc Ca, rhombohedral Sb and O₂ molecules.", "No moments survive from a start with parallel spins.", "The band gap is direct, at the zone-boundary point k = (0, 0, 1). Here k is in the reciprocal axes of the conventional cell."]}, "run_times": {"relaxation_and_ground_state": ["The learned potential PET-MAD, first guess at the structure, which DFT may not use (7 atoms): 21 s on 4 vCPUs (AMD EPYC).", "r²SCAN+rVV10 single point, 3 runs (7 atoms): from 13 s (240 k-points) to 15 s (48 k-points, spin-polarised) on 4 vCPUs (AMD EPYC), summing to 41 s.", "r²SCAN+rVV10 relaxation (7 atoms, 120 k-points, 5 steps): 18 s on 16 vCPUs (Intel Xeon).", "r²SCAN+rVV10 single point with band energies (7 atoms, 100 k-points, bands at 98 k-points): 7 s on 16 vCPUs (AMD EPYC).", "r²SCAN+rVV10 single point with band energies (7 atoms, 100 k-points, bands at 4 k-points): 15 s on 4 vCPUs (AMD EPYC).", "r²SCAN+rVV10+SOC single point with band energies, 2 runs (7 atoms, 64 k-points): 12 s (bands at 7 k-points) and 17 s (with a search for the band edges over many further k-points) on 16 vCPUs (AMD EPYC).", "Together these used 20 vCPU-minutes."]}}